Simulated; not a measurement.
{"formula": "Mg2B2O5", "space_group": "P-1", "property": "point defect", "of": {"defect": "interstitial H"}, "method": {"name": "r²SCAN supercell at one k-point, searched from several starting structures in PBEsol, corrected for its size, and set against HSE06's band edges", "program": "VASP 6.6.1, with our DFT code for the band edges and the permittivity, and pydefect 0.10.1 for the correction", "known_error": "Hydrogen's levels were 0.07 eV from measured ones on average in eight semiconductors, though in wide gaps it came out deep where a shallow state is also seen; formation energies were 0.5 eV off for Schottky and Frenkel pairs, nearly all in halides, and a like calculation of neutral oxygen vacancies was 0.8 eV off."}, "notes": ["Charges from +1 to −1 were calculated, in a supercell of 108 atoms whose images lie 10.3 Å apart. There, at one mean-value k-point, away from Γ, VASP relaxed ten defect structures with PBEsol, and then, with r²SCAN, the best at each charge that the defect held. A relaxation stops, often at its first step in the second functional, once it is predicted to gain under 4 meV more in the first or 8 meV in the second, and that gain is counted. One that runs out of steps may have up to 50 meV left. The size correction (after Kumagai and Oba) uses a static permittivity of 6.2 to 7.3 by axis.", "Only its likeliest places were calculated, so a lower one may have been missed. Only the nearest neighbours are listed, so longer bonds may be left out. HSE06 often makes so wide a gap too narrow, by a few tenths of an eV or, in the widest, by over 2 eV, so levels may lie further from one edge or both than is given, and one just inside the true gap may be missed. The edges' error also passes into the formation energies of charged states, and of those with a shallow or localised carrier.", "The remaining notes are on the crystal's structure and ground state.", "The gap in r²SCAN is typically 20 to 30% too narrow, by our tests."], "values": {"host_band_gap_eV": 7.17, "stable_charges": [1, -1], "transition_levels": [{"charges": "+1/-1", "above_valence_band_eV": 4.28, "below_conduction_band_eV": 2.9}], "formation_energy_with_fermi_level_at_valence_band_top_eV": {"+1": -2.07, "-1": 6.48}, "formation_energy_with_fermi_level_in_mid_gap_eV": 1.52, "growth_for_these_energies": {"favours_the_defect": "most", "chemical_potentials_from_elements_at_0_K_eV": {"H": -0.71}, "in_equilibrium_with": ["H₂ gas at 1000 K and 1 bar"]}}, "structure": {"cell": {"a": 3.111, "b": 6.162, "c": 9.202, "alpha": 104.43, "beta": 90.26, "gamma": 92.08}, "sites": [["Mg", "2i", 0.2313, 0.2098, 0.3543], ["Mg", "2i", 0.2657, 0.6271, 0.8973], ["B", "2i", 0.1644, 0.1205, 0.8308], ["B", "2i", 0.1995, 0.6817, 0.3569], ["O", "2i", 0.0632, 0.8618, 0.3001], ["O", "2i", 0.2357, 0.3042, 0.9466], ["O", "2i", 0.2416, 0.4775, 0.2583], ["O", "2i", 0.2708, 0.7249, 0.5053], ["O", "2i", 0.2771, 0.9069, 0.8197]], "relaxed_in": "r²SCAN", "starting_structure": "a measured one from the Crystallography Open Database"}, "ground_state": {"method": "r²SCAN", "program": "our DFT code", "energy_above_hull_meV_per_atom": 0, "magnetic_order": "none"}, "notes_on_the_results": {"notes": ["Aligned by the mean electrostatic potential, HSE06's valence-band top lies 0.91 eV below r²SCAN's, and its conduction-band bottom 0.25 eV above r²SCAN's, whose gap is 6.02 eV with the supercell's settings. Unless it is said below, a deep level stays put while those edges move, so its depth changes by that edge's shift.", "The level (+1/−1) takes more than one electron at once (negative U), and there the charge 0 lies 1.47 eV higher.", "At a charge of +1, it has 1 O at 1.06 Å. At a charge of −1, it has 2 B at 1.35 to 1.38 Å.", "With the Fermi level at the valence-band top, the formation energy is 3.68 eV at a charge of 0. By these runs that charge is never stable.", "H₂ is taken as no richer than at 1000 K and 1 bar, and all else is at 0 K. Steam and hydrogen's other gaseous compounds are counted only as solids at 0 K, so in a crystal that hydrogen reduces easily the true formation energy is higher. With the Fermi level less than 2.07 eV above the valence-band top, or less than 0.69 eV below the conduction-band bottom, its energy is below zero, so it would form until it had pushed the Fermi level back."]}, "run_times": {"this_property": ["Our DFT code, r²SCAN single point (18 atoms, 60 k-points): 12 s on 4 vCPUs (AMD EPYC).", "Our DFT code, HSE06 single point with band energies (18 atoms, 30 k-points, bands at 1 k-point): 47 s on 16 vCPUs (AMD EPYC).", "Our DFT code, r²SCAN single point with band energies (18 atoms, 120 k-points, bands at 4 k-points): 9 s on 16 vCPUs (AMD EPYC).", "Our DFT code, r²SCAN DFPT Γ-point phonons, permittivity and Born charges with their ground state (18 atoms, 60 k-points, further k-points of its own for the field's response): 32 s on 16 vCPUs (AMD EPYC).", "pydefect, finite-size charge corrections, 10 runs: 2 to 5 s each on 4 vCPUs (AMD EPYC), summing to 33 s.", "Its runs, timed or not, include those on the perfect crystal, and any on an element, but not those behind its hull of competing phases."]}}